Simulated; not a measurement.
{"formula": "CoTiO3", "space_group": "R-3", "property": "the electronic and static permittivities, Born charges and optical vibrations at Γ", "method": {"name": "the dielectric response, starting from the crystal as relaxed in r²SCAN+U (U = 2.3 eV on Co and 1.4 eV on Ti)", "program": "our DFT code", "run_in": "PBEsol+U", "as_run": ["Perturbation theory here doesn't take r²SCAN+U with spin, so the crystal was relaxed again in PBEsol+U, with a U of 3.32 eV on Co. Its cell is then 1.8% smaller, and its gap on the k-mesh is 2.42 eV."], "in_general": "Perturbation theory gives the electronic permittivity and Born charges, without dispersion corrections. Where it can't take the ground state's functional, the crystal is relaxed in another. Harmonic vibrations give the ions' part. Against measurements, r²SCAN's electronic permittivity was typically 5% off (HSE06's 2%), at worst 31% high or 66% low, and the top frequency 3%. Across 120 crystals, r²SCAN's static permittivity was typically 4% off below 20, and 21% above. Our DFT code gives the electrons' response and force constants. A repeat uses VASP. Our own scripts take slopes where VASP gives only forces or Berry phases, impose symmetry and sum rules, find the modes, and apply Gonze and Lee's formulas.", "caveats": ["In our tests on other crystals, without a U, PBEsol's electronic permittivity was typically 10% above measurement, and more at narrow gaps."]}, "notes": ["Our DFT code calculated the response to a field and the vibrations at Γ by perturbation theory in PBEsol+U, for the relaxed crystal, in its magnetic order."], "values": {"electronic_permittivity": 6.6, "static_permittivity": 22.8, "refractive_index": 2.569, "birefringence": 0.196, "lowest_optical_vibration_at_Γ_in_cm⁻¹": 166, "highest_vibration_at_Γ_without_the_longitudinal_shift_in_cm⁻¹": 679, "highest_vibration_at_Γ_with_the_longitudinal_shift_in_cm⁻¹": 727}, "structure": {"cell": {"a": 5.08, "c": 13.897}, "sites": [["Co", "6c", 0, 0, 0.1432], ["Ti", "6c", 0, 0, 0.3546], ["O", "18f", 0.0183, 0.3719, 0.9208]], "relaxed_in": "r²SCAN+U (U = 2.3 eV on Co and 1.4 eV on Ti)", "starting_structure": "a measured one from the Crystallography Open Database"}, "notes_on_the_results": {"notes": ["Perturbation theory here doesn't take r²SCAN+U with spin, so the crystal was relaxed again in PBEsol+U, with a U of 3.32 eV on Co. Its cell is then 1.8% smaller, and its gap on the k-mesh is 2.42 eV. In our tests on other crystals, without a U, PBEsol's electronic permittivity was typically 10% above measurement, and more at narrow gaps.", "Electronic permittivity ε∞, with the ions held: 6.93 in the plane of a and b and 5.94 along c, with a mean of 6.60. Well below the gap and above the vibrations, the mean gives a refractive index of 2.569, and the birefringence is 0.196, with the lower index for a field along c.", "Born charges in e, as means over directions: Co +2.46 (principal values +2.30, +2.30 and +2.79), Ti +5.20 (principal values +3.70, +5.95 and +5.95), O −2.55 (principal values −3.79, −2.50 and −1.38).", "Static permittivity, with the ions free and the cell held: 25.1 in the plane of a and b and 18.2 along c, with a mean of 22.8. Of the 16.2 that the ions add to the mean, 5.99 comes from the vibration at 290 cm⁻¹ (kinetic energy 74% O and 16% Co), 2.96 from that at 233 cm⁻¹ (51% Co and 46% O) and 2.44 from that at 505 cm⁻¹ (86% O and 13% Ti). The lowest vibration that adds 0.1 or more is at 225 cm⁻¹ (43% Co, 41% Ti and 16% O), and adds 1.31. The polar vibrations' mean frequency, weighted by what each adds and taken over inverse squares, is 300 cm⁻¹.", "Optical vibrations at Γ, without the longitudinal shift, run from 166 to 679 cm⁻¹, and number 27. The lowest one's kinetic energy is 88% Co and 11% Ti, and the highest one's 99% O. With the field that a long polar wave brings, the highest frequency in any direction is 727 cm⁻¹, and that vibration's kinetic energy is 69% O and 29% Ti."]}, "run_times": {"this_calculation": ["Our DFT code, PBEsol+U single point, 4 runs (20 atoms, spin-polarised): from 12 s (32 k-points, light settings) to 18 s (49 k-points) on 4 vCPUs (Intel Xeon), summing to 63 s.", "Our DFT code, PBEsol+U single point (20 atoms, 242 k-points, spin-polarised): 22 s on 16 vCPUs (Intel Xeon).", "Our DFT code, PBEsol+U search for the lowest filling of the orbitals, 2 runs (20 atoms, 16 k-points, spin-polarised, light settings): 8 to 26 s each on 4 vCPUs.", "Our DFT code, PBEsol+U relaxation (20 atoms, 49 k-points, spin-polarised, 7 steps): 1.8 min on 16 vCPUs (Intel Xeon).", "Our DFT code, PBEsol+U single point with band energies, 2 runs (20 atoms, 242 k-points, spin-polarised): 10 s (bands at 29 k-points) and 18 s (bands at 48 k-points) on 16 vCPUs (Intel Xeon).", "Our DFT code, PBEsol+U DFPT Γ-point phonons, permittivity and Born charges with their ground state (20 atoms, 81 k-points, 200-point k-mesh for the field's response in a reduced basis, spin-polarised): 17 min on 16 vCPUs (Intel Xeon).", "Together these used 5.4 vCPU-hours."]}}